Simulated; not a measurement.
{"formula": "Rb2PdWS4", "space_group": "Fddd", "property": "electric field gradients and quadrupole couplings", "method": {"name": "r²SCAN+rVV10", "program": "dft", "known_error": "In our tests on 74 crystals, 83 quadrupole couplings of various elements lay typically 10% from the measured ones, and within 25% four times in five, though small ones can be far off."}, "notes": ["The gradients are for atoms at rest. Vzz is the tensor's principal value of largest size. A coupling is the size of eQVzz/h, for the isotope's tabulated quadrupole moment Q (Stone, IAEA, INDC(NDS)-0833, 2021).", "Spin–orbit coupling is left out, which can move the gradients at and beside W. In our tests it moved some heavy elements' by next to nothing, and Bi's in Bi₂Se₃ by over half.", "We haven't compared a gradient at W with measurement, so the known error doesn't cover it."], "caution": "The crystal's structure or ground state is in some doubt; see the notes after the results.", "structure": {"origin_choice": 2, "cell": {"a": 5.584, "b": 13.299, "c": 23.324}, "sites": [["Rb", "16g", 0.125, 0.125, 0.3013], ["Pd", "8a", 0.125, 0.125, 0.125], ["W", "8b", 0.125, 0.125, 0.625], ["S", "32h", 0.0976, 0.2748, 0.8195]], "relaxed_in": "r²SCAN+rVV10", "starting_structure": "a calculated one from the Alexandria database"}, "values": {"sites": {"Rb": {"Vzz_1e21_V_per_m2": -3.68, "asymmetry": 0.66, "Vzz_axis": "towards a neighbouring S", "isotope": "87Rb", "quadrupole_coupling_size_MHz": 11.9, "highest_NQR_line_MHz": 6.35}, "Pd": {"Vzz_1e21_V_per_m2": null}, "W": {"Vzz_1e21_V_per_m2": -17.9, "asymmetry": 0.16}, "S": {"Vzz_1e21_V_per_m2": -4.23, "asymmetry": 0.71, "isotope": "33S", "quadrupole_coupling_size_MHz": 7.09, "highest_NQR_line_MHz": 3.84}}}, "ground_state": {"method": "r²SCAN+rVV10", "program": "dft", "energy_above_hull_meV_per_atom": 15, "magnetic_order": "none"}, "notes_on_the_results": {"notes": ["In 10²¹ V/m², Vzz comes out as −6.11 (asymmetry 0.03) at Pd. That isn't given as a value, since it's what is left of large parts that cancel, on which our codes have disagreed.", "The remaining notes are on the crystal's structure and ground state.", "At its size, the gap in r²SCAN+rVV10 is typically 20 to 40% too narrow, by our tests, and can be under half the real one."]}, "run_times": {"this_property": ["r²SCAN+rVV10 single point with electric field gradients (16 atoms, 120 k-points): 11 s on 16 vCPUs (AMD EPYC)."]}}